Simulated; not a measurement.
{"formula": "SrCdAsF", "space_group": "P4/nmm", "property": "effective masses", "method": {"name": "r²SCAN without spin–orbit coupling or phonons, as the bare bands' conductivity masses, averaged over each edge's carriers at 300 K", "program": "The DFT code and BoltzTraP2 26.3.1", "known_error": "In our tests against HSE06 with spin–orbit coupling, r²SCAN's mean masses were 8% off for the electrons of 12 semiconductors and 13% off for the holes of nine, which were mostly too light."}, "notes": ["A carrier's mass is the harmonic mean over directions.", "The distance to the next band is the least at one k-point, among the states within 0.1 eV of the edge.", "Spin–orbit coupling splits a degenerate valence top, and can make the holes' density-of-states mass lighter.", "Values are capped at 50 mₑ. A heavier mass is only rough, and the interpolation's noise can make it far too light.", "The remaining notes are on the crystal's structure and ground state.", "The gap in r²SCAN is typically 20 to 30% too narrow, by our tests."], "values": {"electron_mass_mₑ": 0.23, "electron_masses_by_direction_mₑ": {"in the ab plane": 0.19, "along c": 0.37}, "electron_density_of_states_mass_mₑ": 0.23, "effective_density_of_conduction_states_at_300_K_per_cm3": 2.7e+18, "conduction_bottom_at": "Γ", "distance_to_the_next_conduction_band_eV": 0.42, "hole_mass_mₑ": 0.53, "hole_masses_by_direction_mₑ": {"in the ab plane": 0.35, "along c": "over 50"}, "hole_density_of_states_mass_mₑ": 3.5, "effective_density_of_valence_states_at_300_K_per_cm3": 1.6e+20, "valence_top_at": "Γ", "distance_to_the_next_valence_band_eV": 0.0}, "structure": {"origin_choice": 2, "cell": {"a": 4.29, "c": 9.2}, "sites": [["Sr", "2c", 0.25, 0.25, 0.358], ["Cd", "2a", 0.75, 0.25, 0], ["As", "2c", 0.25, 0.25, 0.8098], ["F", "2b", 0.75, 0.25, 0.5]], "relaxed_in": "r²SCAN", "starting_structure": "a calculated one, made by putting other elements into a structure from the Materials Project or the Crystallography Open Database and relaxing it with the learned potential PET-OMat"}, "ground_state": {"method": "r²SCAN", "program": "dft", "energy_above_hull_meV_per_atom": 25, "magnetic_order": "none"}, "notes_on_the_results": {"notes": ["Holes, whose edge lies at Γ: 0.35 mₑ in the ab plane and 100 along c, with a harmonic mean of 0.53. Their density-of-states mass, with all bands and valleys, is 3.48 mₑ. Two bands meet at the edge, to within 5 meV."]}, "run_times": {"this_property": ["r²SCAN single point with band energies, 3 runs (8 atoms, 64 k-points): from 7 s (bands at 40 k-points) to 15 s (bands at 111 k-points) on 4 vCPUs (AMD EPYC), summing to 29 s.", "r²SCAN single point with band energies, 4 runs (8 atoms, 64 k-points): from 7 s (bands at 249 k-points) to 24 s (bands at 320 k-points) on 16 vCPUs (Intel Xeon), summing to 52 s.", "BoltzTraP2, band interpolation and Boltzmann transport (8 atoms, 4 bands, 622 irreducible k-points): 15 s on 4 vCPUs (AMD EPYC).", "Together these used 17 vCPU-minutes."]}}